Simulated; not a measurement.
{"material": "Ni₃Ge on O-terminated diamond(110)", "family": "contacts to diamond", "design": {"semiconductor": "diamond", "face": "(110)", "contact": "Ni3Ge", "termination": "O"}, "name": "Ni₃Ge on O-terminated diamond(110)", "semiconductor": "diamond", "semiconductor_face": "(110)", "contact": "Ni3Ge", "contact_structure": "Cu₃Au type", "contact_space_group": "Pm-3m", "spin": "none, so any magnetic order is left out", "terminating_element": "O", "segregated_element": null, "method": "Periodic cells of alternating semiconductor and contact, each with two interfaces and its own orientation of the contact, which takes the strain. The learned potential PET-MAD chose each cell's endings and arrangement. Our DFT code then relaxed all but the semiconductor's middle in r²SCAN (PAW, 480 eV). A barrier joins r²SCAN's Fermi level to the bulk's HSE06 band edges through the electrostatic potential in that middle, with spin–orbit coupling in the valence edge. It and the interface energy are means of the cell's two interfaces. The interface energy is against the bulk semiconductor and the strained contact, whose strain energy is the learned potential's, at the chemical potentials given, which are in the middle of any range that is left free, and against the pure element for any added atoms. That with no reservoir has each cell at the potentials that favour it least, of those that the two crystals allow. A relaxation has settled once its forces are under 0.12 eV/Å and the next step promises under 0.03 eV, or once they are under 0.35 eV/Å and two steps have gained under 0.03 eV.", "check_against_measurements": {"summary": "This method failed its comparison with measurements on such contacts. Against published hole barriers of 38 contacts on bare or terminated diamond, it was 0.62 eV off (root mean square), and 0.31 eV too high on average. The difference between two contacts or terminations was 0.66 eV off, which ties with the 0.67 eV of predicting none. Compounds and interface energies are unchecked. That comparison came before terminated faces were made to keep their order, and a rerun of most of those cases was no better. The calculated gap is 5.30 eV, against a measured 5.47 (as quoted by Baumann and Nemanich, Journal of Applied Physics 83, 2072, 1998). So these values are this method's, and aren't known to be a real contact's.", "properties": {}}, "notes": ["with one cell, the barrier is that of the arrangement found, and another search could give a different one", "every interface is clean and at 0 K; the search lets the outer 3 to 4 Å of each crystal mix, which for a reactive metal can take up most or all of the contact, as that may be only 11 Å thick", "the search is short and can miss the lowest arrangement, and the barriers have no image lowering or band bending", "the k-mesh is shifted to leave out the zone's centre, so states at a band's very edge aren't sampled; a negative barrier means that the Fermi level lies in the band, and its size is rough", "VASP supplied the band edges' small steps from the k-mesh to the true extrema, and the spin–orbit shift", "each face has one terminating atom for each of its outer atoms, and the search favoured arrangements that keep that layer on it under the contact"], "electron_barrier_eV": 4.1, "hole_barrier_eV": 1.2, "hse06_band_gap_eV": 5.3, "interface_energy_J_per_m2": 1.76, "interface_energy_with_no_reservoir_J_per_m2": 1.9, "values_are": "means over the cells", "cells_without_a_result": 0, "barrier_standard_error_eV": 0.52, "barrier_standard_error_is": "from the 0.52 eV by which such a contact's cells usually scatter", "chemical_potentials_against_the_elements_eV": {"C": 0.0, "Ni": -0.16, "Ge": -0.49}, "cells": [{"contact_face": "(110)", "contact_strains_percent": [0.8, 0.8], "area_angstrom2": 35.9, "formula": "C112Ge12Ni32O16", "electron_barrier_eV": 4.1, "hole_barrier_eV": 1.2, "interface_energy_J_per_m2": 1.76, "k_mesh": [6, 6, 1], "largest_force_eV_per_angstrom": 0.297, "relaxation_settled": true, "thickest_mixed_layer_angstrom": 0.0, "contact_atoms": 44, "contact_atoms_over_3.6_angstrom_from_the_semiconductors": 36, "structure_from_the_learned_potential": {"lattice_angstrom": [[5.035, 3.561, 0.0], [-5.035, 3.561, 0.0], [2.507, -1.476, 33.947]], "species": ["Ge", "Ge", "Ni", "Ni", "Ni", "Ni", "Ni", "Ni", "Ni", "Ni", "Ge", "Ge", "O", "O", "O", "O", "O", "O", "O", "O", "C", "C", "C", "C", "C", "C", "C", "C", "C", "C", "C", "C", "C", "C", "C", "C", "C", "C", "C", "C", "C", "C", "C", "C", "C", "C", "C", "C", "C", "C", "C", "C", "C", "C", "C", "C", "C", "C", "C", "C", "C", "C", "C", "C", "C", "C", "C", "C", "C", "C", "C", "C", "C", "C", "C", "C", "C", "C", "C", "C", "C", "C", "C", "C", "C", "C", "C", "C", "C", "C", "C", "C", "C", "C", "C", "C", "C", "C", "C", "C", "C", "C", "C", "C", "C", "C", "C", "C", "C", "C", "C", "C", "C", "C", "C", "C", "C", "C", "C", "C", "C", "C", "C", "C", "C", "C", "C", "C", "C", "C", "C", "C", "O", "O", "O", "O", "O", "O", "O", "O", "Ge", "Ge", "Ni", "Ni", "Ni", "Ni", "Ni", "Ni", "Ni", "Ni", "Ge", "Ge", "Ni", "Ni", "Ni", "Ni", "Ge", "Ge", "Ni", "Ni", "Ni", "Ni", "Ni", "Ni", "Ge", "Ge", "Ni", "Ni", "Ni", "Ni", "Ni", "Ni"], "cartesian_positions_angstrom": [[-1.259, 5.648, -14.488], [-1.259, 2.088, -14.488], [1.258, 5.647, -14.443], [1.258, 2.086, -14.442], [2.537, 3.873, -13.303], [-2.499, 3.874, -13.304], [-0.021, 3.874, -13.303], [-0.021, 0.313, -13.303], [-1.256, 5.506, -11.977], [-1.254, 1.947, -11.976], [1.262, 5.417, -11.944], [1.261, 1.856, -11.939], [0.016, 2.886, -10.929], [2.506, 2.875, -10.93], [-2.526, 2.879, -10.937], [0.016, 6.438, -10.934], [-1.256, 0.974, -10.428], [-1.267, 4.535, -10.429], [1.259, 4.503, -10.384], [1.265, 0.944, -10.374], [0.005, 2.616, -9.461], [-2.518, 2.621, -9.471], [2.516, 2.614, -9.462], [-0.004, 6.182, -9.467], [-1.258, 1.784, -9.376], [-1.259, 5.338, -9.369], [1.257, 5.339, -9.347], [1.26, 1.774, -9.341], [2.519, 3.591, -8.213], [-2.509, 3.583, -8.217], [0.006, 3.587, -8.211], [-0.002, 0.026, -8.22], [-1.251, 4.45, -8.156], [3.778, 4.455, -8.159], [1.259, 4.457, -8.146], [-3.774, 4.448, -8.141], [2.519, 2.672, -6.938], [-0.005, 6.235, -6.943], [-2.519, 2.67, -6.939], [0.001, 2.672, -6.936], [-1.264, 5.342, -6.922], [-1.256, 1.786, -6.922], [1.256, 5.339, -6.915], [1.261, 1.782, -6.911], [2.519, 3.566, -5.675], [-0.0, 3.567, -5.672], [0.0, 7.122, -5.672], [-2.516, 3.565, -5.673], [-1.258, 4.459, -5.665], [3.779, 4.457, -5.668], [1.26, 4.458, -5.663], [-3.779, 4.454, -5.662], [-2.517, 2.672, -4.412], [-1.257, 1.783, -4.405], [2.517, 2.673, -4.412], [-0.0, 2.673, -4.412], [-1.261, 5.347, -4.402], [1.26, 5.344, -4.402], [-0.002, 6.231, -4.412], [1.258, 1.783, -4.406], [-2.518, 3.561, -3.147], [1.259, 4.451, -3.147], [0.0, 0.0, -3.147], [-1.259, 4.451, -3.147], [0.0, 3.561, -3.147], [-1.259, 0.89, -3.147], [2.518, 3.561, -3.147], [1.259, 0.89, -3.147], [-1.259, 5.341, -1.888], [-2.518, 2.67, -1.888], [1.259, 1.78, -1.888], [0.0, 6.231, -1.888], [1.259, 5.341, -1.888], [0.0, 2.67, -1.888], [-1.259, 1.78, -1.888], [2.518, 2.67, -1.888], [0.0, 0.0, -0.629], [-1.259, 4.451, -0.629], [2.518, 3.561, -0.629], [1.259, 0.89, -0.629], [-2.518, 3.561, -0.629], [1.259, 4.451, -0.629], [0.0, 3.561, -0.629], [-1.259, 0.89, -0.629], [1.259, 1.78, 0.629], [0.0, 6.231, 0.629], [-1.259, 1.78, 0.629], [2.518, 2.67, 0.629], [-1.259, 5.341, 0.629], [-2.518, 2.67, 0.629], [1.259, 5.341, 0.629], [0.0, 2.67, 0.629], [2.518, 3.561, 1.888], [1.259, 0.89, 1.888], [0.0, 3.561, 1.888], [-1.259, 0.89, 1.888], [0.0, 0.0, 1.888], [-1.259, 4.451, 1.888], [-2.518, 3.561, 1.888], [1.259, 4.451, 1.888], [-1.259, 1.78, 3.147], [2.518, 2.67, 3.147], [1.259, 5.341, 3.147], [0.0, 2.67, 3.147], [1.259, 1.78, 3.147], [0.0, 6.231, 3.147], [-1.259, 5.341, 3.147], [-2.518, 2.67, 3.147], [-3.779, 4.46, 4.4], [1.261, 4.453, 4.397], [-1.257, 0.892, 4.397], [-1.26, 4.454, 4.398], [-0.003, 3.569, 4.415], [0.002, 0.006, 4.421], [2.522, 3.572, 4.417], [-2.52, 3.568, 4.426], [1.258, 1.785, 5.63], [1.257, 5.35, 5.627], [-1.258, 1.786, 5.641], [-1.265, 5.351, 5.634], [-0.005, 6.214, 5.701], [0.002, 2.655, 5.703], [-2.517, 2.658, 5.714], [2.514, 2.653, 5.69], [1.255, 0.903, 6.831], [1.262, 4.464, 6.827], [-1.256, 0.897, 6.858], [-1.256, 4.462, 6.853], [-2.519, 3.625, 6.957], [0.006, 3.624, 6.953], [-0.001, 0.063, 6.952], [2.52, 3.631, 6.943], [1.24, 1.741, 7.868], [1.271, 5.302, 7.853], [-1.26, 5.264, 7.92], [-1.266, 1.706, 7.907], [-2.532, 3.376, 8.426], [0.0, 3.362, 8.426], [0.006, 6.915, 8.425], [2.503, 3.352, 8.415], [-3.783, 4.392, 9.429], [1.255, 4.391, 9.42], [-1.265, 4.295, 9.468], [3.77, 4.293, 9.458], [-0.026, 2.361, 10.794], [-0.025, 5.922, 10.795], [2.53, 2.363, 10.797], [-2.506, 2.362, 10.796], [-3.785, 4.149, 11.937], [1.25, 4.149, 11.935], [-1.267, 4.147, 11.981], [3.769, 4.147, 11.98], [2.5, 2.38, 13.255], [-0.004, 5.941, 13.255], [-2.536, 2.379, 13.255], [-0.004, 2.38, 13.255], [1.249, 4.159, 14.466], [-3.786, 4.159, 14.467], [3.766, 4.162, 14.477], [-1.269, 4.162, 14.477], [-0.012, 2.38, 15.72], [2.506, 2.38, 15.72], [-0.012, 5.94, 15.72], [-2.529, 2.38, 15.72], [-1.269, 4.16, 16.973], [3.766, 4.16, 16.973], [1.248, 4.158, 16.963], [-3.787, 4.158, 16.963], [-2.523, 2.379, 18.184], [-0.018, 2.38, 18.184], [2.512, 2.379, 18.184], [-0.018, 5.94, 18.184]]}, "structure_relaxed_in_r2scan": {"lattice_angstrom": [[5.035, 3.561, 0.0], [-5.035, 3.561, 0.0], [2.514, -1.582, 34.12]], "species": ["Ge", "Ge", "Ni", "Ni", "Ni", "Ni", "Ni", "Ni", "Ni", "Ni", "Ge", "Ge", "O", "O", "O", "O", "O", "O", "O", "O", "C", "C", "C", "C", "C", "C", "C", "C", "C", "C", "C", "C", "C", "C", "C", "C", "C", "C", "C", "C", "C", "C", "C", "C", "C", "C", "C", "C", "C", "C", "C", "C", "C", "C", "C", "C", "C", "C", "C", "C", "C", "C", "C", "C", "C", "C", "C", "C", "C", "C", "C", "C", "C", "C", "C", "C", "C", "C", "C", "C", "C", "C", "C", "C", "C", "C", "C", "C", "C", "C", "C", "C", "C", "C", "C", "C", "C", "C", "C", "C", "C", "C", "C", "C", "C", "C", "C", "C", "C", "C", "C", "C", "C", "C", "C", "C", "C", "C", "C", "C", "C", "C", "C", "C", "C", "C", "C", "C", "C", "C", "C", "C", "O", "O", "O", "O", "O", "O", "O", "O", "Ge", "Ge", "Ni", "Ni", "Ni", "Ni", "Ni", "Ni", "Ni", "Ni", "Ge", "Ge", "Ni", "Ni", "Ni", "Ni", "Ge", "Ge", "Ni", "Ni", "Ni", "Ni", "Ni", "Ni", "Ge", "Ge", "Ni", "Ni", "Ni", "Ni", "Ni", "Ni"], "cartesian_positions_angstrom": [[-1.256, 5.727, -14.566], [-1.256, 2.166, -14.565], [1.261, 5.716, -14.519], [1.261, 2.155, -14.519], [2.548, 3.961, -13.382], [-2.488, 3.961, -13.381], [-0.026, 3.961, -13.381], [-0.025, 0.4, -13.382], [-1.256, 5.613, -11.974], [-1.256, 2.051, -11.975], [1.261, 5.383, -11.921], [1.261, 1.822, -11.921], [0.036, 2.889, -10.913], [2.488, 2.897, -10.918], [-2.548, 2.894, -10.916], [0.037, 6.454, -10.914], [-1.254, 0.993, -10.464], [-1.256, 4.554, -10.464], [1.256, 4.504, -10.349], [1.252, 0.935, -10.353], [0.0, 2.618, -9.453], [-2.516, 2.62, -9.456], [2.516, 2.622, -9.458], [-0.004, 6.18, -9.454], [-1.258, 1.766, -9.383], [-1.263, 5.327, -9.383], [1.258, 5.337, -9.325], [1.259, 1.77, -9.329], [2.516, 3.578, -8.216], [-2.52, 3.579, -8.217], [-0.004, 3.579, -8.214], [-0.005, 0.019, -8.216], [-1.262, 4.447, -8.16], [3.772, 4.446, -8.159], [1.256, 4.45, -8.133], [-3.779, 4.45, -8.133], [2.516, 2.668, -6.935], [-0.003, 6.226, -6.937], [-2.516, 2.666, -6.938], [0.002, 2.666, -6.935], [-1.262, 5.34, -6.917], [-1.257, 1.78, -6.916], [1.258, 5.339, -6.904], [1.26, 1.774, -6.901], [2.514, 3.562, -5.667], [-0.002, 3.56, -5.667], [-0.005, 7.12, -5.67], [-2.519, 3.561, -5.67], [-1.26, 4.451, -5.663], [3.773, 4.451, -5.662], [1.255, 4.454, -5.655], [-3.78, 4.45, -5.653], [-2.518, 2.67, -4.408], [-1.26, 1.778, -4.405], [2.52, 2.669, -4.406], [-0.0, 2.667, -4.406], [-1.259, 5.338, -4.406], [1.259, 5.34, -4.401], [-0.001, 6.229, -4.407], [1.26, 1.778, -4.401], [-2.518, 3.561, -3.147], [1.259, 4.451, -3.147], [0.0, 0.0, -3.147], [-1.259, 4.451, -3.147], [0.0, 3.561, -3.147], [-1.259, 0.89, -3.147], [2.518, 3.561, -3.147], [1.259, 0.89, -3.147], [-1.259, 5.341, -1.888], [-2.518, 2.67, -1.888], [1.259, 1.78, -1.888], [0.0, 6.231, -1.888], [1.259, 5.341, -1.888], [0.0, 2.67, -1.888], [-1.259, 1.78, -1.888], [2.518, 2.67, -1.888], [0.0, 0.0, -0.629], [-1.259, 4.451, -0.629], [2.518, 3.561, -0.629], [1.259, 0.89, -0.629], [-2.518, 3.561, -0.629], [1.259, 4.451, -0.629], [0.0, 3.561, -0.629], [-1.259, 0.89, -0.629], [1.259, 1.78, 0.629], [0.0, 6.231, 0.629], [-1.259, 1.78, 0.629], [2.518, 2.67, 0.629], [-1.259, 5.341, 0.629], [-2.518, 2.67, 0.629], [1.259, 5.341, 0.629], [0.0, 2.67, 0.629], [2.518, 3.561, 1.888], [1.259, 0.89, 1.888], [0.0, 3.561, 1.888], [-1.259, 0.89, 1.888], [0.0, 0.0, 1.888], [-1.259, 4.451, 1.888], [-2.518, 3.561, 1.888], [1.259, 4.451, 1.888], [-1.259, 1.78, 3.147], [2.518, 2.67, 3.147], [1.259, 5.341, 3.147], [0.0, 2.67, 3.147], [1.259, 1.78, 3.147], [0.0, 6.231, 3.147], [-1.259, 5.341, 3.147], [-2.518, 2.67, 3.147], [-3.777, 4.454, 4.388], [1.258, 4.456, 4.389], [-1.259, 0.895, 4.4], [-1.258, 4.455, 4.4], [-0.001, 3.566, 4.419], [-0.002, 0.005, 4.419], [2.519, 3.566, 4.418], [-2.515, 3.566, 4.418], [1.26, 1.784, 5.614], [1.26, 5.348, 5.615], [-1.257, 1.789, 5.642], [-1.26, 5.347, 5.643], [-0.003, 6.214, 5.7], [0.001, 2.655, 5.701], [-2.514, 2.656, 5.7], [2.52, 2.657, 5.702], [1.26, 0.907, 6.813], [1.258, 4.471, 6.815], [-1.259, 0.91, 6.865], [-1.26, 4.47, 6.867], [-2.518, 3.616, 6.94], [0.0, 3.62, 6.936], [0.0, 0.058, 6.936], [2.516, 3.62, 6.939], [1.256, 1.742, 7.838], [1.257, 5.306, 7.84], [-1.254, 5.245, 7.945], [-1.258, 1.684, 7.945], [-2.549, 3.332, 8.398], [0.034, 3.339, 8.395], [0.033, 6.896, 8.395], [2.488, 3.337, 8.397], [-3.776, 4.405, 9.403], [1.26, 4.406, 9.403], [-1.258, 4.184, 9.453], [3.778, 4.184, 9.454], [-0.027, 2.281, 10.857], [-0.028, 5.842, 10.857], [2.546, 2.281, 10.857], [-2.489, 2.281, 10.857], [-3.776, 4.088, 11.992], [1.259, 4.088, 11.992], [-1.259, 4.077, 12.042], [3.777, 4.077, 12.042], [2.508, 2.323, 13.328], [0.009, 5.884, 13.328], [-2.527, 2.323, 13.328], [0.009, 2.323, 13.328], [1.258, 4.108, 14.539], [-3.777, 4.108, 14.539], [3.776, 4.109, 14.547], [-1.259, 4.109, 14.547], [-0.001, 2.332, 15.798], [2.517, 2.332, 15.798], [-0.001, 5.892, 15.798], [-2.519, 2.332, 15.798], [-1.26, 4.116, 17.058], [3.776, 4.116, 17.058], [1.258, 4.114, 17.049], [-3.778, 4.114, 17.049], [-2.51, 2.339, 18.268], [-0.01, 2.34, 18.269], [2.525, 2.34, 18.268], [-0.01, 5.9, 18.269]]}}], "notes_on_the_results": {"notes": ["the search could add or remove atoms at the chemical potentials given, as if from a reservoir, and the interface energy includes what that gained; had the two crystals been their only source, with pure elements left over, the same cells would give 1.90 J/m², or less if those elements reacted in turn"]}, "run_times": ["structure search with the learned potential PET-MAD, 3 runs (172 to 246 atoms): 1,082 to 1,410 s each on 16 vCPUs (AMD EPYC, Intel Xeon).", "r²SCAN relaxation in our DFT code (172 atoms): 312 s on 16 vCPUs (Intel Xeon).", "r²SCAN single point in our DFT code (172 atoms): 2,222 s on 16 vCPUs (Intel Xeon)."]}